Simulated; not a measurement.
{"formula": "Fr2LiCrF6", "space_group": "P-3m1", "property": "magnetic ordering temperature, exchange couplings and magnons", "method": {"name": "r²SCAN+U (U = 1 eV on Cr) fit to collinear orders' energies, with a classical Monte Carlo", "program": "The DFT code and UppASD 6.0.2", "known_error": "On oxides and fluorides with a U it was mostly too low, and came within a quarter of the measured ordering temperature for 7 of 9 in our first test but only 1 of 11 in a second, where it gave 0.1 to 2 times the measured one, and it was far too high for a ferromagnetic iodide."}, "notes": ["These values belong to the calculated collinear order, which may well not be the real one, and another order would have others.", "The couplings are from the energies of collinear orders, with the relaxed crystal held. 12 runs were made, in cells of up to 40 atoms. The k-meshes have 12 to 36 points.", "The model leaves out anisotropy, which can hold a collinear order against a small gain.", "The Curie–Weiss temperature is much rougher than an ordering temperature, and can have the wrong sign where couplings compete.", "A coupling's neighbours are the number of such pairs that an atom of its first site has, on average.", "With the same couplings, quantum spins S would have mean-field and Curie–Weiss temperatures (S + 1)/S times as large as these classical ones.", "With a U the couplings and magnons may still be too strong. Classical spins order too low, which can hide that in the temperature.", "The values leave out spin–orbit coupling.", "The remaining notes are on the crystal's structure and ground state.", "Nearly all the compounds of Fr from which the hull is built are copies of like elements' compounds, so a missing competing phase is likelier than usual.", "In our tests on five chlorides and bromides, the gap in r²SCAN with a U was up to 1.5 eV too narrow. We have tested no fluoride, whose gap may be several eV too narrow.", "r²SCAN+U can choose the wrong magnetic order, or give one to a crystal that really has none."], "caution": "Some of these results are doubtful; see the notes after them.", "values": {"curie_temperature_K": null, "mean_field_temperature_K": null, "curie_weiss_temperature_K": -0.36, "model_keeps_the_order": false, "magnon_bandwidth_meV": null, "mean_spins_with_what_they_induce_μB": {"Cr": 3.0}, "chief_couplings": [{"pair": "Cr–Cr", "distance_Å": 5.1, "neighbours": 2, "J_meV": -0.03}, {"pair": "Cr–Cr", "distance_Å": 6.37, "neighbours": 6, "J_meV": -0.01}, {"pair": "Cr–Cr", "distance_Å": 8.16, "neighbours": 12, "J_meV": 0.0}]}, "structure": {"cell": {"a": 6.371, "c": 5.096}, "sites": [["Fr", "2d", "1/3", "2/3", 0.2302], ["Li", "1a", 0, 0, 0], ["Cr", "1b", 0, 0, 0.5], ["F", "6i", 0.1364, 0.8636, 0.7328]], "relaxed_in": "r²SCAN+U (U = 1 eV on Cr)", "starting_structure": "a guess, made by putting other elements into another crystal's structure, with its cell estimated from like compounds, by learned potentials and a fit to DFT's volumes"}, "ground_state": {"method": "r²SCAN+U", "program": "dft", "energy_above_hull_meV_per_atom": 0, "magnetic_order": "ferromagnetic", "kind_of_order_is_decided_in_this_method": false}, "notes_on_the_results": {"notes": ["They are fitted to E = −Σ J e·e over pairs of unit vectors, so a positive J favours parallel spins. There are 3 couplings, out to 8.2 Å, which take in those of longer bonds. The fit misses the energies by 0.00 meV per spin, where those energies span 0.08 meV per spin. One of the orders lies 0.08 meV per spin below the calculated order.", "All of one atom's couplings add up to: Cr −0.09 meV.", "Cooled in UppASD, the model ends in a spiral with a period of about 7.0 Å, 0.09 meV per spin below this order. In that state the Cr–Cr pairs at 5.10 Å that are parallel in this order have a mean cosine of −1.00, and the Cr–Cr pairs at 6.37 Å that are parallel in this order have a mean cosine of −0.50.", "In a classical Monte Carlo (UppASD) the cooled state orders at 0.16 K, against 0.32 K in mean field. Since that state isn't the collinear order that was calculated, neither of its temperatures is given as a value.", "The remaining notes are on the crystal's structure and ground state.", "The magnetic order is undecided, since the lowest states are too close to rank with confidence.", "The gap depends on the order: in r²SCAN+U and on the same k-points, another state, with opposed spins and no net moment, has a gap that is 0.06 eV wider."]}, "run_times": {"this_property": ["r²SCAN+U single point, 6 runs (20 atoms, spin-polarised): from 37 s to 66 s (both of those: 24 k-points) on 4 vCPUs (Intel Xeon), summing to 5.1 min.", "r²SCAN+U single point, 6 runs (40 atoms, spin-polarised): from 32 s (12 k-points) to 75 s (18 k-points) on 16 vCPUs (Intel Xeon), summing to 5.5 min.", "UppASD, classical Heisenberg Monte Carlo temperature scan with the model's ground state (1 spin and 10 couplings per cell, supercells of some thousands of spins): 22 s on 16 vCPUs (AMD EPYC).", "Together these used 1.9 vCPU-hours."]}}